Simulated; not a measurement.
{"formula": "CaAl12Si4O27", "space_group": "P-3", "property": "shifts of the vibrations at Γ with pressure", "method": {"name": "harmonic modes at Γ, from force constants by perturbation theory in r²SCAN, in cells with 2% less and more volume, with the shape and atoms relaxed", "program": "The DFT code, with our own scripts for the modes and their slopes", "known_error": "In our tests on 14 insulators without moments, half of 62 measured slopes, all under 10 cm⁻¹ per GPa, were met within 0.4, and nine in ten within 1.1."}, "notes": ["A Grüneisen parameter is −d ln ν/d ln V, and a slope is that times the frequency over the bulk modulus, both at zero pressure and 0 K.", "In our tests, two codes' Grüneisen parameters differed by up to 0.15 for lines above 170 cm⁻¹, and mostly by up to 0.4 for those from 90 to 150, and none under 90 was compared. For a line near 90 cm⁻¹ that pressure softens fast, they were −5.9 and −4.4.", "Polar modes are taken at their transverse frequencies.", "The remaining notes are on the crystal's structure and ground state.", "The measured crystal that matches it was made under high pressure, and may be only metastable at normal pressure.", "The gap in r²SCAN is typically 20 to 30% too narrow, by our tests."], "values": {"highest_mode_slope_cm-1_per_GPa": 3.9, "highest_mode_gruneisen_parameter": 0.88, "least_gruneisen_parameter_of_modes_from_50_cm-1": 0.68, "modes": [{"frequency_cm-1": 123, "symmetry": "Eu", "allowed_in": "infrared", "gruneisen_parameter": 3.2, "slope_cm-1_per_GPa": 1.7, "kinetic_energy_and_motion": "Ca 89%"}, {"frequency_cm-1": 149, "symmetry": "Au", "allowed_in": "infrared", "gruneisen_parameter": 5.0, "slope_cm-1_per_GPa": 3.3, "kinetic_energy_and_motion": "Ca 90%"}, {"frequency_cm-1": 199, "symmetry": "Eg", "allowed_in": "Raman", "gruneisen_parameter": 1.47, "slope_cm-1_per_GPa": 1.3, "kinetic_energy_and_motion": "Al 48%, O 44%"}, {"frequency_cm-1": 210, "symmetry": "Eu", "allowed_in": "infrared", "gruneisen_parameter": 1.93, "slope_cm-1_per_GPa": 1.8, "kinetic_energy_and_motion": "O 57%, Al 22%, Si 19%"}, {"frequency_cm-1": 238, "symmetry": "Ag", "allowed_in": "Raman", "gruneisen_parameter": 0.68, "slope_cm-1_per_GPa": 0.7, "kinetic_energy_and_motion": "O 65%, Al 29%"}, {"frequency_cm-1": 258, "symmetry": "Au", "allowed_in": "infrared", "gruneisen_parameter": 2.89, "slope_cm-1_per_GPa": 3.3, "kinetic_energy_and_motion": "Al 50%, O 44%"}, {"frequency_cm-1": 259, "symmetry": "Eu", "allowed_in": "infrared", "gruneisen_parameter": 2.27, "slope_cm-1_per_GPa": 2.6, "kinetic_energy_and_motion": "Al 55%, O 41%"}, {"frequency_cm-1": 261, "symmetry": "Eg", "allowed_in": "Raman", "gruneisen_parameter": 0.9, "slope_cm-1_per_GPa": 1.0, "kinetic_energy_and_motion": "Al 51%, O 43%"}, {"frequency_cm-1": 280, "symmetry": "Ag", "allowed_in": "Raman", "gruneisen_parameter": 0.75, "slope_cm-1_per_GPa": 0.9, "kinetic_energy_and_motion": "Al 35%, O 33%, Si 32%"}, {"frequency_cm-1": 291, "symmetry": "Eg", "allowed_in": "Raman", "gruneisen_parameter": 0.78, "slope_cm-1_per_GPa": 1.0, "kinetic_energy_and_motion": "Al 41%, O 36%, Si 23%"}, {"frequency_cm-1": 300, "symmetry": "Au", "allowed_in": "infrared", "gruneisen_parameter": 0.85, "slope_cm-1_per_GPa": 1.1, "kinetic_energy_and_motion": "O 71%, Si 17%"}, {"frequency_cm-1": 303, "symmetry": "Eu", "allowed_in": "infrared", "gruneisen_parameter": 0.93, "slope_cm-1_per_GPa": 1.3, "kinetic_energy_and_motion": "O 62%, Al 32%"}, {"frequency_cm-1": 310, "symmetry": "Eu", "allowed_in": "infrared", "gruneisen_parameter": 1.32, "slope_cm-1_per_GPa": 1.8, "kinetic_energy_and_motion": "Al 67%, O 27%"}, {"frequency_cm-1": 312, "symmetry": "Eg", "allowed_in": "Raman", "gruneisen_parameter": 0.99, "slope_cm-1_per_GPa": 1.4, "kinetic_energy_and_motion": "Al 49%, O 44%"}, {"frequency_cm-1": 320, "symmetry": "Au", "allowed_in": "infrared", "gruneisen_parameter": 0.86, "slope_cm-1_per_GPa": 1.2, "kinetic_energy_and_motion": "Al 60%, O 24%, Si 15%"}, {"frequency_cm-1": 322, "symmetry": "Ag", "allowed_in": "Raman", "gruneisen_parameter": 1.07, "slope_cm-1_per_GPa": 1.5, "kinetic_energy_and_motion": "Al 54%, O 43%"}, {"frequency_cm-1": 335, "symmetry": "Eu", "allowed_in": "infrared", "gruneisen_parameter": 1.26, "slope_cm-1_per_GPa": 1.9, "kinetic_energy_and_motion": "O 66%, Al 28%"}, {"frequency_cm-1": 336, "symmetry": "Ag", "allowed_in": "Raman", "gruneisen_parameter": 0.98, "slope_cm-1_per_GPa": 1.5, "kinetic_energy_and_motion": "O 41%, Si 38%, Al 21%"}, {"frequency_cm-1": 345, "symmetry": "Eg", "allowed_in": "Raman", "gruneisen_parameter": 0.97, "slope_cm-1_per_GPa": 1.5, "kinetic_energy_and_motion": "O 55%, Al 37%"}, {"frequency_cm-1": 360, "symmetry": "Ag", "allowed_in": "Raman", "gruneisen_parameter": 1.29, "slope_cm-1_per_GPa": 2.1, "kinetic_energy_and_motion": "Al 54%, O 34%"}, {"frequency_cm-1": 366, "symmetry": "Eg", "allowed_in": "Raman", "gruneisen_parameter": 1.08, "slope_cm-1_per_GPa": 1.8, "kinetic_energy_and_motion": "O 60%, Al 30%"}, {"frequency_cm-1": 366, "symmetry": "Au", "allowed_in": "infrared", "gruneisen_parameter": 0.99, "slope_cm-1_per_GPa": 1.6, "kinetic_energy_and_motion": "Al 67%, O 33%"}, {"frequency_cm-1": 374, "symmetry": "Ag", "allowed_in": "Raman", "gruneisen_parameter": 1.34, "slope_cm-1_per_GPa": 2.2, "kinetic_energy_and_motion": "O 53%, Al 45%"}, {"frequency_cm-1": 378, "symmetry": "Au", "allowed_in": "infrared", "gruneisen_parameter": 1.31, "slope_cm-1_per_GPa": 2.2, "kinetic_energy_and_motion": "O 80%, Al 15%"}, {"frequency_cm-1": 379, "symmetry": "Eg", "allowed_in": "Raman", "gruneisen_parameter": 1.08, "slope_cm-1_per_GPa": 1.8, "kinetic_energy_and_motion": "Al 62%, O 30%"}, {"frequency_cm-1": 381, "symmetry": "Eu", "allowed_in": "infrared", "gruneisen_parameter": 1.06, "slope_cm-1_per_GPa": 1.8, "kinetic_energy_and_motion": "O 68%, Al 28%"}, {"frequency_cm-1": 392, "symmetry": "Eu", "allowed_in": "infrared", "gruneisen_parameter": 1.02, "slope_cm-1_per_GPa": 1.8, "kinetic_energy_and_motion": "O 64%, Al 33%"}, {"frequency_cm-1": 397, "symmetry": "Au", "allowed_in": "infrared", "gruneisen_parameter": 0.74, "slope_cm-1_per_GPa": 1.3, "kinetic_energy_and_motion": "Al 51%, O 39%"}, {"frequency_cm-1": 400, "symmetry": "Eg", "allowed_in": "Raman", "gruneisen_parameter": 1.21, "slope_cm-1_per_GPa": 2.2, "kinetic_energy_and_motion": "Al 44%, O 42%"}, {"frequency_cm-1": 407, "symmetry": "Ag", "allowed_in": "Raman", "gruneisen_parameter": 1.07, "slope_cm-1_per_GPa": 1.9, "kinetic_energy_and_motion": "O 81%, Al 16%"}, {"frequency_cm-1": 414, "symmetry": "Eu", "allowed_in": "infrared", "gruneisen_parameter": 1.37, "slope_cm-1_per_GPa": 2.5, "kinetic_energy_and_motion": "O 61%, Al 35%"}, {"frequency_cm-1": 423, "symmetry": "Eg", "allowed_in": "Raman", "gruneisen_parameter": 1.14, "slope_cm-1_per_GPa": 2.1, "kinetic_energy_and_motion": "O 71%, Al 28%"}, {"frequency_cm-1": 433, "symmetry": "Au", "allowed_in": "infrared", "gruneisen_parameter": 1.63, "slope_cm-1_per_GPa": 3.1, "kinetic_energy_and_motion": "O 72%, Al 20%"}, {"frequency_cm-1": 439, "symmetry": "Eu", "allowed_in": "infrared", "gruneisen_parameter": 1.38, "slope_cm-1_per_GPa": 2.7, "kinetic_energy_and_motion": "O 57%, Al 35%"}, {"frequency_cm-1": 449, "symmetry": "Au", "allowed_in": "infrared", "gruneisen_parameter": 1.13, "slope_cm-1_per_GPa": 2.3, "kinetic_energy_and_motion": "O 68%, Al 21%"}, {"frequency_cm-1": 458, "symmetry": "Eu", "allowed_in": "infrared", "gruneisen_parameter": 1.47, "slope_cm-1_per_GPa": 3.0, "kinetic_energy_and_motion": "O 63%, Al 36%"}, {"frequency_cm-1": 465, "symmetry": "Eg", "allowed_in": "Raman", "gruneisen_parameter": 1.21, "slope_cm-1_per_GPa": 2.5, "kinetic_energy_and_motion": "O 77%, Al 19%"}, {"frequency_cm-1": 467, "symmetry": "Ag", "allowed_in": "Raman", "gruneisen_parameter": 1.13, "slope_cm-1_per_GPa": 2.4, "kinetic_energy_and_motion": "O 51%, Al 49%"}, {"frequency_cm-1": 475, "symmetry": "Ag", "allowed_in": "Raman", "gruneisen_parameter": 1.01, "slope_cm-1_per_GPa": 2.1, "kinetic_energy_and_motion": "O 54%, Al 39%"}, {"frequency_cm-1": 482, "symmetry": "Eu", "allowed_in": "infrared", "gruneisen_parameter": 1.38, "slope_cm-1_per_GPa": 3.0, "kinetic_energy_and_motion": "O 65%, Al 27%"}, {"frequency_cm-1": 484, "symmetry": "Au", "allowed_in": "infrared", "gruneisen_parameter": 0.99, "slope_cm-1_per_GPa": 2.1, "kinetic_energy_and_motion": "O 41%, Al 33%, Si 25%"}, {"frequency_cm-1": 492, "symmetry": "Eg", "allowed_in": "Raman", "gruneisen_parameter": 1.28, "slope_cm-1_per_GPa": 2.8, "kinetic_energy_and_motion": "O 74%, Al 23%"}, {"frequency_cm-1": 495, "symmetry": "Ag", "allowed_in": "Raman", "gruneisen_parameter": 1.32, "slope_cm-1_per_GPa": 2.9, "kinetic_energy_and_motion": "O 77%, Al 22%"}, {"frequency_cm-1": 495, "symmetry": "Au", "allowed_in": "infrared", "gruneisen_parameter": 1.06, "slope_cm-1_per_GPa": 2.3, "kinetic_energy_and_motion": "O 87%"}, {"frequency_cm-1": 509, "symmetry": "Au", "allowed_in": "infrared", "gruneisen_parameter": 1.65, "slope_cm-1_per_GPa": 3.8, "kinetic_energy_and_motion": "O 50%, Al 48%"}, {"frequency_cm-1": 518, "symmetry": "Eg", "allowed_in": "Raman", "gruneisen_parameter": 1.33, "slope_cm-1_per_GPa": 3.1, "kinetic_energy_and_motion": "O 72%, Al 27%"}, {"frequency_cm-1": 518, "symmetry": "Ag", "allowed_in": "Raman", "gruneisen_parameter": 1.62, "slope_cm-1_per_GPa": 3.7, "kinetic_energy_and_motion": "O 63%, Al 34%"}, {"frequency_cm-1": 525, "symmetry": "Eu", "allowed_in": "infrared", "gruneisen_parameter": 1.14, "slope_cm-1_per_GPa": 2.7, "kinetic_energy_and_motion": "O 77%, Al 18%"}, {"frequency_cm-1": 534, "symmetry": "Eu", "allowed_in": "infrared", "gruneisen_parameter": 1.09, "slope_cm-1_per_GPa": 2.6, "kinetic_energy_and_motion": "O 57%, Al 33%"}, {"frequency_cm-1": 537, "symmetry": "Eg", "allowed_in": "Raman", "gruneisen_parameter": 1.19, "slope_cm-1_per_GPa": 2.9, "kinetic_energy_and_motion": "O 60%, Al 37%"}, {"frequency_cm-1": 543, "symmetry": "Au", "allowed_in": "infrared", "gruneisen_parameter": 1.27, "slope_cm-1_per_GPa": 3.1, "kinetic_energy_and_motion": "Al 40%, O 39%, Si 20%"}, {"frequency_cm-1": 557, "symmetry": "Eu", "allowed_in": "infrared", "gruneisen_parameter": 1.33, "slope_cm-1_per_GPa": 3.3, "kinetic_energy_and_motion": "O 68%, Al 22%"}, {"frequency_cm-1": 561, "symmetry": "Au", "allowed_in": "infrared", "gruneisen_parameter": 1.41, "slope_cm-1_per_GPa": 3.5, "kinetic_energy_and_motion": "O 62%, Al 29%"}, {"frequency_cm-1": 562, "symmetry": "Eg", "allowed_in": "Raman", "gruneisen_parameter": 1.39, "slope_cm-1_per_GPa": 3.5, "kinetic_energy_and_motion": "O 75%, Al 17%"}, {"frequency_cm-1": 570, "symmetry": "Ag", "allowed_in": "Raman", "gruneisen_parameter": 1.44, "slope_cm-1_per_GPa": 3.6, "kinetic_energy_and_motion": "O 76%, Al 22%"}, {"frequency_cm-1": 578, "symmetry": "Eu", "allowed_in": "infrared", "gruneisen_parameter": 1.37, "slope_cm-1_per_GPa": 3.5, "kinetic_energy_and_motion": "O 76%, Al 16%"}, {"frequency_cm-1": 600, "symmetry": "Ag", "allowed_in": "Raman", "gruneisen_parameter": 1.25, "slope_cm-1_per_GPa": 3.3, "kinetic_energy_and_motion": "Al 49%, O 45%"}, {"frequency_cm-1": 602, "symmetry": "Ag", "allowed_in": "Raman", "gruneisen_parameter": 0.89, "slope_cm-1_per_GPa": 2.4, "kinetic_energy_and_motion": "O 52%, Al 30%, Si 18%"}, {"frequency_cm-1": 609, "symmetry": "Au", "allowed_in": "infrared", "gruneisen_parameter": 1.09, "slope_cm-1_per_GPa": 3.0, "kinetic_energy_and_motion": "O 60%, Al 31%"}, {"frequency_cm-1": 610, "symmetry": "Eu", "allowed_in": "infrared", "gruneisen_parameter": 1.34, "slope_cm-1_per_GPa": 3.6, "kinetic_energy_and_motion": "O 72%, Al 16%"}, {"frequency_cm-1": 614, "symmetry": "Eg", "allowed_in": "Raman", "gruneisen_parameter": 1.32, "slope_cm-1_per_GPa": 3.6, "kinetic_energy_and_motion": "O 79%, Al 16%"}, {"frequency_cm-1": 634, "symmetry": "Eg", "allowed_in": "Raman", "gruneisen_parameter": 1.16, "slope_cm-1_per_GPa": 3.3, "kinetic_energy_and_motion": "O 72%, Al 20%"}, {"frequency_cm-1": 655, "symmetry": "Ag", "allowed_in": "Raman", "gruneisen_parameter": 1.08, "slope_cm-1_per_GPa": 3.1, "kinetic_energy_and_motion": "O 45%, Al 33%, Si 22%"}, {"frequency_cm-1": 668, "symmetry": "Au", "allowed_in": "infrared", "gruneisen_parameter": 0.9, "slope_cm-1_per_GPa": 2.7, "kinetic_energy_and_motion": "O 96%"}, {"frequency_cm-1": 673, "symmetry": "Eg", "allowed_in": "Raman", "gruneisen_parameter": 1.13, "slope_cm-1_per_GPa": 3.4, "kinetic_energy_and_motion": "O 81%, Al 17%"}, {"frequency_cm-1": 675, "symmetry": "Ag", "allowed_in": "Raman", "gruneisen_parameter": 0.77, "slope_cm-1_per_GPa": 2.3, "kinetic_energy_and_motion": "O 77%, Al 16%"}, {"frequency_cm-1": 681, "symmetry": "Eu", "allowed_in": "infrared", "gruneisen_parameter": 1.04, "slope_cm-1_per_GPa": 3.2, "kinetic_energy_and_motion": "O 77%, Al 22%"}, {"frequency_cm-1": 712, "symmetry": "Au", "allowed_in": "infrared", "gruneisen_parameter": 1.22, "slope_cm-1_per_GPa": 3.9, "kinetic_energy_and_motion": "O 79%"}, {"frequency_cm-1": 717, "symmetry": "Eg", "allowed_in": "Raman", "gruneisen_parameter": 1.45, "slope_cm-1_per_GPa": 4.6, "kinetic_energy_and_motion": "O 76%, Al 15%"}, {"frequency_cm-1": 728, "symmetry": "Ag", "allowed_in": "Raman", "gruneisen_parameter": 1.02, "slope_cm-1_per_GPa": 3.3, "kinetic_energy_and_motion": "O 81%, Al 16%"}, {"frequency_cm-1": 728, "symmetry": "Eu", "allowed_in": "infrared", "gruneisen_parameter": 1.19, "slope_cm-1_per_GPa": 3.9, "kinetic_energy_and_motion": "O 69%, Si 16%"}, {"frequency_cm-1": 744, "symmetry": "Au", "allowed_in": "infrared", "gruneisen_parameter": 1.09, "slope_cm-1_per_GPa": 3.6, "kinetic_energy_and_motion": "O 72%, Al 20%"}, {"frequency_cm-1": 759, "symmetry": "Eu", "allowed_in": "infrared", "gruneisen_parameter": 1.31, "slope_cm-1_per_GPa": 4.4, "kinetic_energy_and_motion": "O 82%"}, {"frequency_cm-1": 799, "symmetry": "Ag", "allowed_in": "Raman", "gruneisen_parameter": 1.33, "slope_cm-1_per_GPa": 4.7, "kinetic_energy_and_motion": "O 88%"}, {"frequency_cm-1": 810, "symmetry": "Eg", "allowed_in": "Raman", "gruneisen_parameter": 1.24, "slope_cm-1_per_GPa": 4.5, "kinetic_energy_and_motion": "O 92%"}, {"frequency_cm-1": 818, "symmetry": "Eu", "allowed_in": "infrared", "gruneisen_parameter": 1.19, "slope_cm-1_per_GPa": 4.3, "kinetic_energy_and_motion": "O 77%"}, {"frequency_cm-1": 819, "symmetry": "Eg", "allowed_in": "Raman", "gruneisen_parameter": 1.06, "slope_cm-1_per_GPa": 3.9, "kinetic_energy_and_motion": "O 62%, Si 24%"}, {"frequency_cm-1": 820, "symmetry": "Au", "allowed_in": "infrared", "gruneisen_parameter": 1.28, "slope_cm-1_per_GPa": 4.7, "kinetic_energy_and_motion": "O 77%, Al 18%"}, {"frequency_cm-1": 830, "symmetry": "Au", "allowed_in": "infrared", "gruneisen_parameter": 1.14, "slope_cm-1_per_GPa": 4.2, "kinetic_energy_and_motion": "O 91%"}, {"frequency_cm-1": 835, "symmetry": "Ag", "allowed_in": "Raman", "gruneisen_parameter": 1.06, "slope_cm-1_per_GPa": 4.0, "kinetic_energy_and_motion": "O 82%; stretches Si–O"}, {"frequency_cm-1": 869, "symmetry": "Au", "allowed_in": "infrared", "gruneisen_parameter": 0.96, "slope_cm-1_per_GPa": 3.7, "kinetic_energy_and_motion": "O 90%; stretches Si–O"}, {"frequency_cm-1": 910, "symmetry": "Ag", "allowed_in": "Raman", "gruneisen_parameter": 0.92, "slope_cm-1_per_GPa": 3.7, "kinetic_energy_and_motion": "O 89%; stretches Si–O"}, {"frequency_cm-1": 910, "symmetry": "Au", "allowed_in": "infrared", "gruneisen_parameter": 0.86, "slope_cm-1_per_GPa": 3.5, "kinetic_energy_and_motion": "O 71%, Si 19%; stretches Si–O"}, {"frequency_cm-1": 946, "symmetry": "Ag", "allowed_in": "Raman", "gruneisen_parameter": 0.97, "slope_cm-1_per_GPa": 4.1, "kinetic_energy_and_motion": "O 72%, Al 17%"}, {"frequency_cm-1": 955, "symmetry": "Eg", "allowed_in": "Raman", "gruneisen_parameter": 0.92, "slope_cm-1_per_GPa": 3.9, "kinetic_energy_and_motion": "O 55%, Si 43%; stretches Si–O"}, {"frequency_cm-1": 985, "symmetry": "Eu", "allowed_in": "infrared", "gruneisen_parameter": 0.88, "slope_cm-1_per_GPa": 3.9, "kinetic_energy_and_motion": "O 61%, Si 38%; stretches Si–O"}], "bulk_modulus_GPa": 225, "percent_change_of_axes_for_1_percent_of_volume": {"a": 0.33, "c": 0.35}}, "structure": {"cell": {"a": 7.232, "c": 8.61}, "sites": [["Ca", "1a", 0, 0, 0], ["Al", "6g", 0.0501, 0.2568, 0.3535], ["Al", "6g", 0.0859, 0.4532, 0.8652], ["Si", "2d", "1/3", "2/3", 0.1413], ["Si", "2d", "1/3", "2/3", 0.5535], ["O", "1b", 0, 0, 0.5], ["O", "2d", "1/3", "2/3", 0.7507], ["O", "6g", 0.045, 0.2252, 0.7587], ["O", "6g", 0.1039, 0.4918, 0.2383], ["O", "6g", 0.1551, 0.6984, 0.0008], ["O", "6g", 0.1648, 0.744, 0.5079]], "relaxed_in": "r²SCAN", "starting_structure": "a measured one from the Crystallography Open Database"}, "ground_state": {"method": "r²SCAN", "program": "dft", "energy_above_hull_meV_per_atom": 27, "magnetic_order": "none"}, "notes_on_the_results": {"notes": ["A separate calculation of its harmonic spectrum, by frozen waves, found no imaginary mode at its own wavevectors."]}, "run_times": {"this_property": ["r²SCAN relaxation in a fixed cell, 5 runs (44 atoms, 5×5×5 k-mesh): from 10 s (1 step) to 29 s (5 steps) on 16 vCPUs (AMD EPYC), summing to 99 s.", "r²SCAN DFPT Γ-point phonons with their ground state, 3 runs (44 atoms, 24 k-points): 46 to 75 s each on 16 vCPUs, summing to 3.2 min.", "Together these used 78 vCPU-minutes."]}}